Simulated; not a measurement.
{"formula": "KNaSrBr4", "space_group": "Imma", "property": "electric field gradients and quadrupole couplings", "method": {"name": "r²SCAN+rVV10", "program": "dft", "known_error": "In our tests on 74 crystals, 83 quadrupole couplings of various elements lay typically 10% from the measured ones, and within 25% four times in five, though small ones can be far off."}, "notes": ["The gradients are for atoms at rest. Vzz is the tensor's principal value of largest size. A coupling is the size of eQVzz/h, for the isotope's tabulated quadrupole moment Q (Stone, IAEA, INDC(NDS)-0833, 2021). A site's number counts its element's sites in the structure's order.", "The remaining notes are on the crystal's structure and ground state.", "The gap of a halide in r²SCAN+rVV10 is typically 25 to 35% too narrow, by our tests."], "caution": "The crystal's structure or ground state is in some doubt; see the notes after the results.", "values": {"sites": {"K": {"Vzz_1e21_V_per_m2": 1.51, "asymmetry": 0.17, "isotope": "39K", "quadrupole_coupling_size_MHz": 2.2, "highest_NQR_line_MHz": 1.1}, "Na": {"Vzz_1e21_V_per_m2": 0.62, "asymmetry": 0.79, "isotope": "23Na", "quadrupole_coupling_size_MHz": 1.55, "highest_NQR_line_MHz": 0.852}, "Sr": {"Vzz_1e21_V_per_m2": 4.64, "asymmetry": 0.46, "isotope": "87Sr", "quadrupole_coupling_size_MHz": 34.2, "highest_NQR_line_MHz": 5.6}, "Br1": {"Vzz_1e21_V_per_m2": -4.58, "asymmetry": 0.13, "Vzz_axis": "towards a neighbouring K", "isotope": "79Br", "quadrupole_coupling_size_MHz": 34.2, "highest_NQR_line_MHz": 17.1}, "Br2": {"Vzz_1e21_V_per_m2": 3.83, "asymmetry": 0.58, "Vzz_axis": "along b", "isotope": "79Br", "quadrupole_coupling_size_MHz": 28.6, "highest_NQR_line_MHz": 15.1}}}, "structure": {"cell": {"a": 9.976, "b": 9.587, "c": 9.95}, "sites": [["K", "4e", 0, 0.25, 0.5865], ["Na", "4c", 0.25, 0.25, 0.25], ["Sr", "4a", 0, 0, 0], ["Br", "8h", 0, 0.0586, 0.2949], ["Br", "8i", 0.1892, 0.25, -0.0356]], "relaxed_in": "r²SCAN+rVV10", "starting_structure": "a calculated one from the Alexandria database"}, "ground_state": {"method": "r²SCAN+rVV10", "program": "dft", "energy_above_hull_meV_per_atom": 58, "magnetic_order": "none"}, "notes_on_the_results": {"notes": ["By Löwdin's projections, Br1's p orbital along the axis of Vzz holds 1.90 electrons, and the two across it 1.87 each on average; Br2's p orbital along the axis of Vzz holds 1.84 electrons, and the two across it 1.87 each on average. These counts move charge from anions to cations, so they compare only between sites with like neighbours, and to about 0.03 electron. In our tests an imbalance of under 0.2 electron followed the gradient poorly.", "The remaining notes are on the crystal's structure and ground state.", "The crystal's relaxation moved far from the starting structure."]}, "run_times": {"this_property": ["r²SCAN+rVV10 single point with electric field gradients (14 atoms, 96 k-points): 10 s on 16 vCPUs (Intel Xeon).", "r²SCAN+rVV10 single point (14 atoms, 96 k-points): 19 s on 16 vCPUs (Intel Xeon).", "Together these used 7.7 vCPU-minutes."]}}